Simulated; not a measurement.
{"formula": "NaErO2", "space_group": "C2/c", "property": "point defect", "of": {"defect": "Na on Er's site", "site": ["Er", "4e", 0, 0.3067, 0.25]}, "method": {"name": "HSE06 supercell at one k-point, with the atoms held where r²SCAN left them after a search in PBEsol, and corrected for its size", "program": "VASP 6.6.1, with our DFT code for the band gap and the permittivities, and pydefect 0.10.1 for the correction", "known_error": "This sort of defect wasn't checked systematically, but donors' levels deeper than 0.1 eV were 0.3 eV from measured ones on average, and anion vacancies' 0.5 eV; it binds localised holes less deeply than our study in r²SCAN, by up to 2 eV in the widest gaps."}, "notes": ["Only the nearest neighbours are listed, so longer bonds may be left out.", "The remaining notes are on the crystal's structure and ground state.", "Er is calculated as trivalent, with its 4f electrons held in the core, so their moment and levels are left out. Its PAW file is pslibrary's, regenerated with an added f projector that was set by agreement with VASP.", "The gap in r²SCAN is usually too narrow, but the 4f levels that are left out, above all Pr's and Tb's, can really lie inside a wide gap, and make the real one narrower still."], "caution": "Some of these results are doubtful; see the notes after them.", "values": {"host_band_gap_eV": 5.87, "stable_charges": [0, -1, -2], "further_charges_may_be_stable": true, "transition_levels": [{"charges": "0/-1", "above_valence_band_eV": null, "below_conduction_band_eV": null}, {"charges": "-1/-2", "above_valence_band_eV": 1.03, "below_conduction_band_eV": 4.84}]}, "structure": {"cell": {"a": 6.565, "b": 13.037, "c": 5.847, "beta": 122.92}, "sites": [["Na", "4e", 0, 0.0557, 0.25], ["Na", "4e", 0, 0.8198, 0.25], ["Er", "4e", 0, 0.3067, 0.25], ["Er", "4e", 0, 0.5672, 0.25], ["O", "8f", 0.2056, 0.4365, 0.2082], ["O", "8f", 0.2296, 0.3119, 0.7099]], "relaxed_in": "r²SCAN", "starting_structure": "a measured one from the Crystallography Open Database"}, "ground_state": {"method": "r²SCAN", "program": "our DFT code", "energy_above_hull_meV_per_atom": 0, "magnetic_order_without_4f_moments": "none"}, "notes_on_the_results": {"notes": ["Charges from +2 to −2 were calculated, in a supercell of 64 atoms whose images lie 9.8 Å apart. There, at one mean-value k-point, away from Γ, VASP relaxed 15 defect structures with PBEsol, and then, with r²SCAN, the best at each charge that the defect held. A relaxation stops, often at its first step in the second functional, once it is predicted to gain under 4 meV more in the first or 8 meV in the second, and that gain is counted. One that runs out of steps may have up to 50 meV left. The size correction (after Kumagai and Oba) uses a static permittivity of 10.8 to 19.1 by axis. Of two sites it is on the one that is lowest at a charge of −2, by 0.02 eV in PBEsol. Its other charges were started only there, and on another site its levels may differ.", "VASP then ran HSE06 on two of the defect's structures and on the perfect cell, with the atoms held. Those are the states that were stable in r²SCAN or might become so, and the hybrid hasn't tested any other charge. The valence-band top is the perfect cell's highest level, moved by r²SCAN's step from its k-point to the true top, and the gap of 5.9 eV is HSE06's by our DFT code. The 4f electrons of Er are held in the core, so any band edge, level or trapping that they would bring is left out.", "As the Fermi level rises through the gap, the defect's charge goes from 0 to −1, then −2. (0/−1) isn't settled: at a charge of 0, a further hole may well be held like the one before it, but this method can't show by how much. (−1/−2) lies 1.03 eV above the valence-band top and 4.84 eV below the conduction-band bottom. It isn't known whether the defect can turn positive.", "Counting from the valence-band top, the study from r²SCAN's energies, in the same gap, has (0/−1) not settled; (−1/−2) at 1.60 eV. That study's energy at a charge of −1 isn't plain r²SCAN's, whose self-interaction tends to spread a carrier. The trapped hole's energy is taken from its orbital, as calculated in the same structure without that carrier.", "At a charge of −2, it has 6 O at 2.40 to 2.45 Å, where Er had 6 O at 2.26 Å. At a charge of −1, with one unpaired electron and 72% of the atoms' spin on one O, it has 6 O at 2.37 to 2.49 Å, where Er had 6 O at 2.26 Å.", "With self-interaction taken out, the study in r²SCAN traps a hole 1.60 eV from the valence-band top, at a charge of −1. Methods can differ by half an eV or more on such a carrier, even on one structure.", "HSE06 often makes so wide a gap too narrow, by a few tenths of an eV or, in the widest, by over 2 eV, so levels may lie further from one edge or both than is given, and one just inside the true gap may be missed."]}, "run_times": {"this_property": ["Our DFT code, r²SCAN single point (16 atoms, 48 k-points): 14 s on 4 vCPUs (AMD EPYC).", "Our DFT code, HSE06 single point with band energies (16 atoms, 36 k-points, bands at 2 k-points): 74 s on 16 vCPUs (AMD EPYC).", "Our DFT code, r²SCAN single point with band energies (16 atoms, 90 k-points, bands at 4 k-points): 19 s on 4 vCPUs (AMD EPYC).", "Our DFT code, r²SCAN DFPT Γ-point phonons, permittivity and Born charges with their ground state (16 atoms, 48 k-points, 576-point k-mesh for the field's response in a reduced basis): 6.7 min on 16 vCPUs (AMD EPYC).", "pydefect, finite-size charge corrections, 22 runs: 2 to 4 s each on 4 vCPUs, summing to 49 s.", "Its runs, timed or not, include those on the perfect crystal, and the semilocal search for the defect's structures."]}}